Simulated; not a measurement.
{"formula": "Ni5Pt6Zn", "space_group": "Cmmm", "property": "orbital make-up of the electronic states", "method": {"name": "r²SCAN, with Löwdin's projections of the states", "program": "our DFT code", "known_error": "In our tests on 61 crystals, our DFT code and VASP agreed within 0.05 eV on a centre and 1 point on a share nine times in ten, but another choice of orbitals often changes a share by 10 to 60% of itself, and typically moves a centre by 0.1 eV, or by 0.3 for an early metal's d and 0.7 for a metal's p."}, "notes": ["Our DFT code projects the states on free atoms' orbitals, made orthogonal by Löwdin's method, and our own script averages over energy, so counts and shares are approximate.", "A shell's centre is the mean energy of the middle 80% of its filled states, over all its element's atoms, and its marks are the means around their 10% and 90% points. Its count includes its share of the bonds, so a formally empty shell has one too.", "In our tests against measurement (in arXiv:1505.05245 and arXiv:2007.11150), r²SCAN put the d states of Zn and Cd 1.6 to 3.2 eV too high.", "Energies are from the Fermi level, and states are counted down to −12 eV, or −17 for Zn 3d. A shell may have gaps between its marks, so its centre is a mean and needn't be a level. Weight in a distant band can pull a mark far out, and the centre too.", "Densities of states are of both spins, and are converged to about 5%, except beside narrow peaks and in dips. Those at the Fermi level are averaged over about 0.1 eV, so beside a steep edge they take in its tail.", "The rest of the states lies in shells that aren't named, such as most elements' outer s, or in no orbital, as between the atoms. Most metals' empty p shells aren't projected on, so their neighbours' counts and shares take in part of that weight.", "These states are calculated without spin–orbit coupling, which would split Pt 5d.", "The remaining notes are on the crystal's structure and ground state.", "r²SCAN can give a metal moments that are too large, or that the real one lacks, and can choose the wrong order."], "values": {"filled_shells": {"Ni 3d": {"electrons_per_atom": 8.7, "centre_eV": -2.06, "lower_mark_eV": -4.4, "upper_mark_eV": -0.6}, "Pt 5d": {"electrons_per_atom": 9.1, "centre_eV": -3.63, "lower_mark_eV": -6.0, "upper_mark_eV": -1.1}, "Zn 3d": {"electrons_per_atom": 10.0, "centre_eV": -7.28, "lower_mark_eV": -7.5, "upper_mark_eV": -5.8}}, "states_at_the_fermi_level_per_eV_per_atom": 0.81, "mean_states_per_eV_per_atom_in_ranges_from_the_fermi_level": {"−1.5 to 0 eV": 1.5, "−0.3 to 0 eV": 0.85, "0 to 0.3 eV": 0.81, "0 to 1.5 eV": 0.55}, "shares_at_the_fermi_level_percent": {"Ni 3d": 57, "Pt 5d": 30, "the rest": 12}, "states_at_the_fermi_level_per_eV_per_atom_of_its_element": {"Ni 3d": 1.12, "Pt 5d": 0.5, "Zn 3d": 0.015}}, "structure": {"cell": {"a": 3.859, "b": 11.572, "c": 7.147}, "sites": [["Ni", "2a", 0, 0, 0], ["Ni", "4i", 0, 0.3327, 0], ["Ni", "4j", 0, 0.3316, 0.5], ["Pt", "4l", 0, 0.5, 0.2443], ["Pt", "8n", 0, 0.1676, 0.2487], ["Zn", "2d", 0, 0, 0.5]], "relaxed_in": "r²SCAN", "starting_structure": "a calculated one from the Alexandria database"}, "ground_state": {"method": "r²SCAN", "program": "our DFT code", "energy_above_hull_meV_per_atom": 7, "magnetic_order": "ferromagnetic"}, "notes_on_the_results": {"notes": ["Within 1.5 eV of the Fermi level the density of states, per eV and atom and averaged over about 0.1 eV, is highest (2.12) at −1.35 eV. Within 1.5 eV of the Fermi level it is lowest (0.22) at the upper end of that range."]}, "run_times": {"this_property": ["Our DFT code, r²SCAN single point with density of states (12 atoms, 500 k-points, 2,916-point k-mesh for the density of states, spin-polarised): 2.2 min on 16 vCPUs (Intel Xeon)."]}}